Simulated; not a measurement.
{"formula": "K3GaSe3", "space_group": "P2_1/c", "property": "effective masses", "method": {"name": "r²SCAN+rVV10 without spin–orbit coupling or phonons, as the bare bands' conductivity masses, averaged over each edge's carriers at 300 K", "program": "The DFT code and BoltzTraP2 26.3.1", "known_error": "We have no test on bands as narrow as its holes', whose masses depend strongly on the functional, and whose real carriers often hop as small polarons, while in our tests the electrons' masses of 12 semiconductors were 8% off HSE06's."}, "notes": ["A carrier's mass is the harmonic mean over directions.", "The distance to the next band is the least at one k-point, among the states within 0.1 eV of the edge.", "Coordinates of k are in the reciprocal axes of the conventional cell.", "The remaining notes are on the crystal's structure and ground state.", "The gap in r²SCAN+rVV10 is typically 20 to 30% too narrow, by our tests."], "structure": {"cell": {"a": 8.006, "b": 12.775, "c": 10.437, "beta": 127.3}, "sites": [["K", "4e", 0.1295, 0.1189, 0.4754], ["K", "4e", 0.1609, 0.0938, 0.8941], ["K", "4e", 0.368, 0.6874, 0.5812], ["Ga", "4e", 0.4348, 0.063, 0.3347], ["Se", "4e", 0.1479, 0.1828, 0.1867], ["Se", "4e", 0.34, 0.6099, 0.874], ["Se", "4e", 0.3699, 0.5535, 0.2675]], "relaxed_in": "r²SCAN+rVV10", "starting_structure": "a calculated one from the Materials Project"}, "values": {"electron_mass_mₑ": 0.31, "electron_masses_by_direction_mₑ": {"at 9° from c": 0.3, "along b": 0.31, "at 9° from the normal to the bc plane": 0.32}, "electron_density_of_states_mass_mₑ": 0.3, "effective_density_of_conduction_states_at_300_K_per_cm3": 4.1e+18, "conduction_bottom_at": "Γ", "distance_to_the_next_conduction_band_eV": 0.12, "hole_mass_mₑ": 3.3, "hole_masses_by_direction_mₑ": {"at 10° from c": 1.8, "along b": 3.8, "at 10° from the normal to the bc plane": 10}, "hole_density_of_states_mass_mₑ": 4.7, "effective_density_of_valence_states_at_300_K_per_cm3": 2.5e+20, "valence_top_at": "near k = (0.41, 0, −0.67)", "distance_to_the_next_valence_band_eV": 0.0}, "ground_state": {"method": "r²SCAN+rVV10", "program": "dft", "energy_above_hull_meV_per_atom": 0, "magnetic_order": "none"}, "run_times": {"this_property": ["r²SCAN+rVV10 single point with band energies, 7 runs (28 atoms, 12 k-points): from 10 s (bands at 1 k-point) to 2.5 min (bands at 320 k-points) on 16 vCPUs (AMD EPYC), summing to 11 min.", "BoltzTraP2, band interpolation and Boltzmann transport (28 atoms, 14 bands, 536 irreducible k-points): 13 s on 4 vCPUs (AMD EPYC).", "Together these used 2.8 vCPU-hours."]}}